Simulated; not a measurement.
{"formula": "In2GaBi", "space_group": "P4/mmm", "property": "optical response and colour of a metal", "method": {"name": "r²SCAN+rVV10", "program": "dft", "known_error": "In our tests on 21 metals, its reflectance near 633 nm missed the measured one by 4 percentage points in the median, but by 19 to 28 in copper, TiN and AuAl₂, and in an earlier test by 38 in VN."}, "notes": ["The spectrum is that of independent particles, without local fields or spin–orbit coupling. The free electrons' damping isn't calculated, but taken as 0.1 eV. The transitions between bands are smeared by 0.1 eV, and their lifetimes, which would smooth peaks and dips, are left out.", "A reflectance is a flat surface's at normal incidence, and the colour is that of its mirror reflection in daylight. They and ε are means over polarisations. The film is free-standing and has that mean ε, and the sunlight is AM1.5G. The sphere is far smaller than the wavelength, and a value for a range is a mean over photon energy.", "The lowest plasmon is taken as the first energy at which ε₁ rises through zero with an ε₂ under 2, or under 5 if that zero is sharp. The strongest peak of energy loss can lie far higher. Over 8 eV ε₁ often grazes zero, so the plasmon can be many eV wide, and another zero could have counted. Its energy hasn't been tested against measurement."], "caution": "The crystal's structure or ground state is in some doubt; see the notes after the results.", "values": {"unscreened_plasma_energy_of_free_electrons_eV": 8.77, "least_unscreened_plasma_energy_over_polarisations_eV": 7.51, "polarisation_of_plasmon_and_onset": "across c", "lowest_plasmon_eV": 11.95, "interband_onset_eV": null, "reflectance_percent": {"450 nm": 86, "550 nm": 85, "633 nm": 86, "650 nm": 86}, "permittivity_at_633_nm": {"ε1": -42, "ε2": 27}, "interband_ε2": {"0.5 eV": 84, "0.75 eV": 88, "1 eV": 76, "1.25 eV": 65, "1.5 eV": 50, "2 eV": 24, "3 eV": 7.9, "5 eV": 1.5}, "plasmonic_quality_−ε1/ε2_at_633_nm": 1.6, "colour_CIELAB": {"L*": 94, "a*": 1, "b*": -1, "C*": 1}, "sunlight_absorbed_by_an_opaque_piece_percent": 15, "daylight_through_a_10_nm_film_percent": 11, "width_of_hyperbolic_range_eV": 0.0, "absorption_of_a_small_sphere_in_water_um2_per_um3": {"400 to 700 nm": 4.4, "700 to 1350 nm": 1.4}, "mean_interband_ε2_from_800_to_2500_nm": 72}, "structure": {"cell": {"a": 3.499, "c": 8.264}, "sites": [["In", "2g", 0, 0, 0.2171], ["Ga", "1c", 0.5, 0.5, 0], ["Bi", "1d", 0.5, 0.5, 0.5]], "relaxed_in": "r²SCAN+rVV10", "starting_structure": "a calculated one from the Alexandria database"}, "ground_state": {"method": "r²SCAN+rVV10", "program": "dft", "energy_above_hull_meV_per_atom": 117, "magnetic_order": "none"}, "notes_on_the_results": {"notes": ["The free electrons' plasma energy is 8.77 eV (9.3 across c and 7.5 along c). The plasmon is given for light polarised across c, where the crystal conducts best. With the transitions between bands, the lowest plasmon lies at 11.95 eV, where that polarisation's ε₁ rises through zero and ε₂, with the free electrons' part, is 0.29.", "For light polarised across c, the ε₂ of the transitions between bands is already over 1 at 0.3 eV, the lowest energy that is looked at, so no onset is given. A clear window, in which it stays under 1 just above the plasmon, is looked for only where the plasmon lies under 5 eV.", "At 633 nm, depending on the polarisation, it reflects 88% across c and 80% along c, a contrast of 8 points.", "The absorption of a small sphere of it in water has no strong, clear peak between 0.5 and 5 eV, but rises to 58 μm² per μm³ by 5 eV. The sphere's plasmon needs ε₁ near −3.5 and a small ε₂.", "The remaining notes are on the crystal's structure and ground state.", "The crystal's relaxation moved far from the starting structure."]}, "run_times": {"this_property": ["r²SCAN+rVV10 single point with independent-particle optics (4 atoms, 588 k-points, 147-point k-mesh for the optics, 60 bands, k·p interpolation between the k-points): 58 s on 4 vCPUs (Intel Xeon)."]}}